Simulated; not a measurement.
{"series": "Atoms on a site of Sn, in monolayer SnO", "what_changes": "what is put in", "about": "These values are gathered from the members' own records, and the series may have further members that aren't given here. A pair of members is compared in the methods that have both. The methods disagree on it if two put it in opposite orders, each by more than any stated margin, and it's otherwise too close to tell if one is within that margin. Signs are counted likewise. A percentage is null where the mean size is within the margin. Agreement between methods doesn't show that they're right.", "quantities": [{"quantity": "the neutral defect's formation energy, with every element from its own phase, in eV", "methods_and_checks": ["Plane-wave DFT, of single defects or pairs in free-standing monolayers, in cells of 72 to 252 sites at Γ, with no spin–orbit coupling. Each charge's lowest shape and spin was searched for, and charged cells are corrected to a lone defect. HSE06, r²SCAN+rVV10 and rev-vdW-DF2 are relaxed on their own lattices. The screened hybrid, whose exact exchange follows the sheet's screening, is a single point on HSE06's structure. X_Y is X on a site of Y, v a vacancy, ad an adatom and i an interstitial. The levels missed their lab check, by about 15% of the gap against 12 that were measured on substrates, and ordered those no better than chance. HSE06's type of doping was right in 24 of 26 cases. No formation energy was checked against a measurement."], "members": [{"member": "v_Sn", "note": "At the charge 0, r²SCAN+rVV10 has another shape or spin than HSE06, and rev-vdW-DF2 starts from that.", "HSE06": 2.44, "r²SCAN+rVV10": 3.0, "rev-vdW-DF2": 3.08}, {"member": "C_Sn", "HSE06": 2.38, "r²SCAN+rVV10": 2.95, "rev-vdW-DF2": 2.66}, {"member": "O_Sn", "note": "At the charge 0 the same atoms were 3.7 eV lower as another defect, in HSE06, which isn't counted. The defect bends or strains the whole cell, so its energies depend on the cell's size, and a substrate would change them.", "HSE06": 3.37, "r²SCAN+rVV10": 3.53, "rev-vdW-DF2": 3.46}, {"member": "Na_Sn", "HSE06": -0.12, "r²SCAN+rVV10": -0.09, "rev-vdW-DF2": 0.11}, {"member": "Mg_Sn", "HSE06": -2.31, "r²SCAN+rVV10": -2.21, "rev-vdW-DF2": -2.08}, {"member": "Al_Sn", "HSE06": -1.49, "r²SCAN+rVV10": -1.34, "rev-vdW-DF2": -1.33}, {"member": "Si_Sn", "note": "At the charge 0 the same atoms were 0.3 eV lower as another defect, in HSE06, which isn't counted.", "HSE06": -0.96, "r²SCAN+rVV10": -0.44, "rev-vdW-DF2": -0.5}, {"member": "Ti_Sn", "HSE06": -2.17, "r²SCAN+rVV10": -1.83, "rev-vdW-DF2": -1.82}, {"member": "Cu_Sn", "HSE06": 1.06, "r²SCAN+rVV10": 1.54, "rev-vdW-DF2": 1.76}, {"member": "Zn_Sn", "HSE06": 0.05, "r²SCAN+rVV10": 0.33, "rev-vdW-DF2": 0.42}, {"member": "Ge_Sn", "HSE06": 0.35, "r²SCAN+rVV10": 0.54, "rev-vdW-DF2": 0.38}, {"member": "As_Sn", "note": "At the charge 0, r²SCAN+rVV10 has another shape or spin than HSE06, and rev-vdW-DF2 starts from that.", "HSE06": 1.75, "r²SCAN+rVV10": 2.09, "rev-vdW-DF2": 2.02}, {"member": "Ag_Sn", "HSE06": 2.74, "r²SCAN+rVV10": 3.06, "rev-vdW-DF2": 3.16}, {"member": "In_Sn", "HSE06": 0.74, "r²SCAN+rVV10": 0.69, "rev-vdW-DF2": 0.95}, {"member": "Sb_Sn", "HSE06": 1.75, "r²SCAN+rVV10": 1.83, "rev-vdW-DF2": 1.8}, {"member": "Pb_Sn", "HSE06": 0.14, "r²SCAN+rVV10": 0.15, "rev-vdW-DF2": 0.28}, {"member": "Bi_Sn", "HSE06": 1.94, "r²SCAN+rVV10": 1.95, "rev-vdW-DF2": 1.94}], "agreement": {"margin": 0.1, "all methods": {"on_each_member's_sign": {"agree": 15, "disagree": 1, "too_close_to_tell": 1}, "on_each_pair's_order": {"agree": 128, "disagree": 1, "too_close_to_tell": 7}}, "r²SCAN+rVV10 against HSE06": {"on_each_member's_sign": {"agree": 15, "disagree": 0, "too_close_to_tell": 2}, "on_each_pair's_order": {"agree": 131, "disagree": 1, "too_close_to_tell": 4}, "mean_difference": 0.241, "mean_absolute_difference_as_percent_of_the_mean_size": 16.3, "mean_absolute_difference_in_changes_between_members_as_percent_of_their_mean_size": 11.9}, "rev-vdW-DF2 against HSE06": {"on_each_member's_sign": {"agree": 15, "disagree": 1, "too_close_to_tell": 1}, "on_each_pair's_order": {"agree": 128, "disagree": 0, "too_close_to_tell": 8}, "mean_difference": 0.272, "mean_absolute_difference_as_percent_of_the_mean_size": 18.0, "mean_absolute_difference_in_changes_between_members_as_percent_of_their_mean_size": 11.4}}}, {"quantity": "the (+1/0) level, in eV above the middle of each method's own gap", "methods_and_checks": ["Plane-wave DFT, of single defects or pairs in free-standing monolayers, in cells of 72 to 252 sites at Γ, with no spin–orbit coupling. Each charge's lowest shape and spin was searched for, and charged cells are corrected to a lone defect. HSE06, r²SCAN+rVV10 and rev-vdW-DF2 are relaxed on their own lattices. The screened hybrid, whose exact exchange follows the sheet's screening, is a single point on HSE06's structure. X_Y is X on a site of Y, v a vacancy, ad an adatom and i an interstitial. The levels missed their lab check, by about 15% of the gap against 12 that were measured on substrates, and ordered those no better than chance. HSE06's type of doping was right in 24 of 26 cases. No formation energy was checked against a measurement."], "members": [{"member": "v_Sn", "note": "HSE06's gap is 3.99 eV. At the charge 0, r²SCAN+rVV10 has another shape or spin than HSE06, and rev-vdW-DF2 starts from that.", "HSE06": -1.65, "screened hybrid": -1.62, "r²SCAN+rVV10": -1.66, "rev-vdW-DF2": -1.49}, {"member": "C_Sn", "note": "HSE06's gap is 3.99 eV. In HSE06 the charge +1 is never the lowest (negative U).", "HSE06": -0.78, "screened hybrid": -0.84, "r²SCAN+rVV10": -0.97}, {"member": "O_Sn", "note": "HSE06's gap is 3.99 eV. At the charge 0 the same atoms were 3.7 eV lower as another defect, in HSE06, which isn't counted.", "HSE06": -1.77, "screened hybrid": -1.76, "r²SCAN+rVV10": -1.77, "rev-vdW-DF2": -1.71}, {"member": "Na_Sn", "note": "HSE06's gap is 3.99 eV. In the screened hybrid the perfect sheet's own level for trapped holes is deeper than this one or within 0.2 eV of it, so in this step the defect holds them little better, if at all. At the charge +1, r²SCAN+rVV10 has another shape or spin than HSE06, and rev-vdW-DF2 starts from that.", "HSE06": -1.72, "screened hybrid": -1.94, "r²SCAN+rVV10": -1.77, "rev-vdW-DF2": -1.71}, {"member": "Mg_Sn", "note": "HSE06's gap is 3.99 eV. In HSE06 and the screened hybrid the perfect sheet's own level for trapped holes is deeper than this one or within 0.2 eV of it, so in this step the defect holds them little better, if at all.", "HSE06": -1.96, "screened hybrid": -1.98, "r²SCAN+rVV10": -2.02}, {"member": "Al_Sn", "note": "HSE06's gap is 3.99 eV. At the charge +1, r²SCAN+rVV10 has another shape or spin than HSE06, and rev-vdW-DF2 starts from that.", "HSE06": 0.61, "screened hybrid": 0.67, "r²SCAN+rVV10": 0.41, "rev-vdW-DF2": 0.46}, {"member": "Si_Sn", "note": "HSE06's gap is 3.99 eV. At the charge 0 the same atoms were 0.3 eV lower as another defect, in HSE06, which isn't counted.", "HSE06": -0.02, "screened hybrid": 0.05, "r²SCAN+rVV10": 0.0, "rev-vdW-DF2": -0.02}, {"member": "Ti_Sn", "note": "HSE06's gap is 3.99 eV. At the charge +1, r²SCAN+rVV10 has another shape or spin than HSE06, and rev-vdW-DF2 starts from that.", "HSE06": -0.07, "screened hybrid": 0.19, "r²SCAN+rVV10": -0.34, "rev-vdW-DF2": -0.45}, {"member": "Cu_Sn", "note": "HSE06's gap is 3.99 eV. In HSE06 and the screened hybrid the perfect sheet's own level for trapped holes is deeper than this one or within 0.2 eV of it, so in this step the defect holds them little better, if at all. At the charge +1, r²SCAN+rVV10 has another shape or spin than HSE06, and rev-vdW-DF2 starts from that.", "HSE06": -2.02, "screened hybrid": -2.03, "r²SCAN+rVV10": -1.94, "rev-vdW-DF2": -1.59}, {"member": "Zn_Sn", "note": "HSE06's gap is 3.99 eV. In HSE06 and the screened hybrid the perfect sheet's own level for trapped holes is deeper than this one or within 0.2 eV of it, so in this step the defect holds them little better, if at all.", "HSE06": -1.98, "screened hybrid": -1.99, "r²SCAN+rVV10": -2.03}, {"member": "Ge_Sn", "note": "HSE06's gap is 3.99 eV. In HSE06 the charge +1 is never the lowest (negative U).", "HSE06": -1.56, "screened hybrid": -1.55, "r²SCAN+rVV10": -1.62, "rev-vdW-DF2": -1.64}, {"member": "As_Sn", "note": "HSE06's gap is 3.99 eV. At the charge 0, r²SCAN+rVV10 has another shape or spin than HSE06, and rev-vdW-DF2 starts from that.", "HSE06": 0.27, "screened hybrid": 0.18, "r²SCAN+rVV10": 0.18, "rev-vdW-DF2": 0.32}, {"member": "Ag_Sn", "note": "HSE06's gap is 3.99 eV. In the screened hybrid the perfect sheet's own level for trapped holes is deeper than this one or within 0.2 eV of it, so in this step the defect holds them little better, if at all.", "HSE06": -1.62, "screened hybrid": -1.88, "r²SCAN+rVV10": -1.71, "rev-vdW-DF2": -1.64}, {"member": "In_Sn", "note": "HSE06's gap is 3.99 eV. At the charge +1, r²SCAN+rVV10 has another shape or spin than HSE06, and rev-vdW-DF2 starts from that.", "HSE06": -1.22, "screened hybrid": -1.4, "r²SCAN+rVV10": -1.47, "rev-vdW-DF2": -1.29}, {"member": "Sb_Sn", "note": "HSE06's gap is 3.99 eV. In HSE06 the charge 0 is never the lowest (negative U).", "HSE06": 0.6, "screened hybrid": 0.63, "r²SCAN+rVV10": 0.46, "rev-vdW-DF2": 0.52}, {"member": "Pb_Sn", "note": "HSE06's gap is 3.99 eV. In HSE06 and the screened hybrid the perfect sheet's own level for trapped holes is deeper than this one or within 0.2 eV of it, so in this step the defect holds them little better, if at all.", "HSE06": -1.99, "screened hybrid": -2.01, "r²SCAN+rVV10": -2.01}, {"member": "Bi_Sn", "note": "HSE06's gap is 3.99 eV.", "HSE06": 0.26, "screened hybrid": 0.24, "r²SCAN+rVV10": 0.13, "rev-vdW-DF2": 0.22}], "agreement": {"margin": 0.1, "all methods": {"on_each_member's_sign": {"agree": 15, "disagree": 1, "too_close_to_tell": 1}, "on_each_pair's_order": {"agree": 107, "disagree": 4, "too_close_to_tell": 25}}, "screened hybrid against HSE06": {"on_each_member's_sign": {"agree": 15, "disagree": 0, "too_close_to_tell": 2}, "on_each_pair's_order": {"agree": 113, "disagree": 1, "too_close_to_tell": 22}, "mean_difference": -0.0247, "mean_absolute_difference_as_percent_of_the_mean_size": 6.8, "mean_absolute_difference_in_changes_between_members_as_percent_of_their_mean_size": 11.2}, "r²SCAN+rVV10 against HSE06": {"on_each_member's_sign": {"agree": 15, "disagree": 0, "too_close_to_tell": 2}, "on_each_pair's_order": {"agree": 120, "disagree": 0, "too_close_to_tell": 16}, "mean_difference": -0.0888, "mean_absolute_difference_as_percent_of_the_mean_size": 8.5, "mean_absolute_difference_in_changes_between_members_as_percent_of_their_mean_size": 9.8}, "rev-vdW-DF2 against HSE06": {"on_each_member's_sign": {"agree": 11, "disagree": 0, "too_close_to_tell": 2}, "on_each_pair's_order": {"agree": 61, "disagree": 2, "too_close_to_tell": 15}, "mean_difference": -0.00846, "mean_absolute_difference_as_percent_of_the_mean_size": 11.4, "mean_absolute_difference_in_changes_between_members_as_percent_of_their_mean_size": 16.4}}}, {"quantity": "the (0/-1) level, in eV above the middle of each method's own gap", "methods_and_checks": ["Plane-wave DFT, of single defects or pairs in free-standing monolayers, in cells of 72 to 252 sites at Γ, with no spin–orbit coupling. Each charge's lowest shape and spin was searched for, and charged cells are corrected to a lone defect. HSE06, r²SCAN+rVV10 and rev-vdW-DF2 are relaxed on their own lattices. The screened hybrid, whose exact exchange follows the sheet's screening, is a single point on HSE06's structure. X_Y is X on a site of Y, v a vacancy, ad an adatom and i an interstitial. The levels missed their lab check, by about 15% of the gap against 12 that were measured on substrates, and ordered those no better than chance. HSE06's type of doping was right in 24 of 26 cases. No formation energy was checked against a measurement."], "members": [{"member": "v_Sn", "note": "HSE06's gap is 3.99 eV. At the charge 0, r²SCAN+rVV10 has another shape or spin than HSE06, and rev-vdW-DF2 starts from that.", "HSE06": -0.45, "screened hybrid": -0.76, "r²SCAN+rVV10": -0.76, "rev-vdW-DF2": -0.71}, {"member": "C_Sn", "note": "HSE06's gap is 3.99 eV.", "HSE06": 1.19, "screened hybrid": 1.18, "r²SCAN+rVV10": 1.05}, {"member": "O_Sn", "note": "HSE06's gap is 3.99 eV. At the charge 0 the same atoms were 3.7 eV lower as another defect, in HSE06, which isn't counted.", "HSE06": -0.47, "screened hybrid": -0.61, "r²SCAN+rVV10": -0.61, "rev-vdW-DF2": -0.58}, {"member": "Na_Sn", "note": "HSE06's gap is 3.99 eV.", "HSE06": -0.97, "screened hybrid": -0.96, "r²SCAN+rVV10": -0.98, "rev-vdW-DF2": -0.93}, {"member": "Mg_Sn", "note": "HSE06's gap is 3.99 eV. In HSE06 and the screened hybrid the perfect sheet's own level for trapped electrons is deeper than this one or within 0.2 eV of it, so in this step the defect holds them little better, if at all. At the charge -1, r²SCAN+rVV10 has another shape or spin than HSE06, and rev-vdW-DF2 starts from that.", "HSE06": 1.66, "screened hybrid": 1.71, "r²SCAN+rVV10": 1.54, "rev-vdW-DF2": 1.53}, {"member": "Al_Sn", "note": "HSE06's gap is 3.99 eV. At the charge -1, r²SCAN+rVV10 has another shape or spin than HSE06, and rev-vdW-DF2 starts from that. At the charge -1 the same atoms were 0.2 eV lower as another defect, in HSE06, which isn't counted.", "HSE06": 0.77, "screened hybrid": 0.88, "r²SCAN+rVV10": 0.94, "rev-vdW-DF2": 0.88}, {"member": "Si_Sn", "note": "HSE06's gap is 3.99 eV. At the charge -1, r²SCAN+rVV10 has another shape or spin than HSE06, and rev-vdW-DF2 starts from that. At the charge 0 the same atoms were 0.3 eV lower as another defect, in HSE06, which isn't counted. At the charge -1 the same atoms were 0.6 eV lower as another defect, in HSE06, which isn't counted.", "HSE06": 1.29, "screened hybrid": 1.32, "r²SCAN+rVV10": 1.09, "rev-vdW-DF2": 1.18}, {"member": "Ti_Sn", "note": "HSE06's gap is 3.99 eV.", "HSE06": 1.17, "screened hybrid": 1.14, "r²SCAN+rVV10": 1.15, "rev-vdW-DF2": 1.26}, {"member": "Cu_Sn", "note": "HSE06's gap is 3.99 eV.", "HSE06": 0.48, "screened hybrid": 0.59, "r²SCAN+rVV10": 0.45, "rev-vdW-DF2": 0.23}, {"member": "Zn_Sn", "note": "HSE06's gap is 3.99 eV.", "HSE06": 1.34, "screened hybrid": 1.33, "r²SCAN+rVV10": 1.18, "rev-vdW-DF2": 1.23}, {"member": "Ge_Sn", "note": "HSE06's gap is 3.99 eV. In HSE06 and the screened hybrid the perfect sheet's own level for trapped electrons is deeper than this one or within 0.2 eV of it, so in this step the defect holds them little better, if at all.", "HSE06": 1.71, "screened hybrid": 1.78, "r²SCAN+rVV10": 1.59, "rev-vdW-DF2": 1.6}, {"member": "As_Sn", "note": "HSE06's gap is 3.99 eV. At the charge 0, r²SCAN+rVV10 has another shape or spin than HSE06, and rev-vdW-DF2 starts from that. At the charge -1, r²SCAN+rVV10 has another shape or spin than HSE06, and rev-vdW-DF2 starts from that.", "HSE06": 0.68, "screened hybrid": 0.74, "r²SCAN+rVV10": 0.65, "rev-vdW-DF2": 0.62}, {"member": "Ag_Sn", "note": "HSE06's gap is 3.99 eV. At the charge -1, r²SCAN+rVV10 has another shape or spin than HSE06, and rev-vdW-DF2 starts from that.", "HSE06": -0.98, "screened hybrid": -1.01, "r²SCAN+rVV10": -0.98, "rev-vdW-DF2": -0.98}, {"member": "In_Sn", "note": "HSE06's gap is 3.99 eV.", "HSE06": -0.18, "screened hybrid": -0.08, "r²SCAN+rVV10": -0.16, "rev-vdW-DF2": -0.31}, {"member": "Sb_Sn", "note": "HSE06's gap is 3.99 eV. In HSE06 the charge 0 is never the lowest (negative U).", "HSE06": 0.5, "screened hybrid": 0.51, "r²SCAN+rVV10": 0.65, "rev-vdW-DF2": 0.58}, {"member": "Pb_Sn", "note": "HSE06's gap is 3.99 eV. In HSE06 the perfect sheet's own level for trapped electrons is deeper than this one or within 0.2 eV of it, so in this step the defect holds them little better, if at all. At the charge -1, r²SCAN+rVV10 has another shape or spin than HSE06, and rev-vdW-DF2 starts from that.", "HSE06": 1.53, "screened hybrid": 1.58, "r²SCAN+rVV10": 1.51, "rev-vdW-DF2": 1.53}, {"member": "Bi_Sn", "note": "HSE06's gap is 3.99 eV.", "HSE06": 0.5, "screened hybrid": 0.58, "r²SCAN+rVV10": 0.62, "rev-vdW-DF2": 0.58}], "agreement": {"margin": 0.1, "all methods": {"on_each_member's_sign": {"agree": 16, "disagree": 0, "too_close_to_tell": 1}, "on_each_pair's_order": {"agree": 120, "disagree": 0, "too_close_to_tell": 16}}, "screened hybrid against HSE06": {"on_each_member's_sign": {"agree": 16, "disagree": 0, "too_close_to_tell": 1}, "on_each_pair's_order": {"agree": 126, "disagree": 0, "too_close_to_tell": 10}, "mean_difference": 0.00882, "mean_absolute_difference_as_percent_of_the_mean_size": 7.6, "mean_absolute_difference_in_changes_between_members_as_percent_of_their_mean_size": 10.1}, "r²SCAN+rVV10 against HSE06": {"on_each_member's_sign": {"agree": 17, "disagree": 0}, "on_each_pair's_order": {"agree": 120, "disagree": 0, "too_close_to_tell": 16}, "mean_difference": -0.0494, "mean_absolute_difference_as_percent_of_the_mean_size": 11.1, "mean_absolute_difference_in_changes_between_members_as_percent_of_their_mean_size": 14.0}, "rev-vdW-DF2 against HSE06": {"on_each_member's_sign": {"agree": 16, "disagree": 0}, "on_each_pair's_order": {"agree": 106, "disagree": 0, "too_close_to_tell": 14}, "mean_difference": -0.0544, "mean_absolute_difference_as_percent_of_the_mean_size": 11.4, "mean_absolute_difference_in_changes_between_members_as_percent_of_their_mean_size": 12.7}}}]}